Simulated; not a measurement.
{"step": "HCHO* → HCO* + H*", "face": "PtSi(011)", "about": "Part of a network of reactions for the thermal atomic layer deposition of PtSi on itself. The slab was cut from the crystal at rev-vdW-DF2's lattice (a = 5.657, b = 3.626, c = 5.967 Å), and is 8.2 Å thick, with its lowest 50% of atoms held and Si outermost. In rev-vdW-DF2 it had the lowest surface energy of 37 endings of 9 low-index faces that aren't polar, each in its smallest cell, at chemical potentials midway between those of the film's equilibria with its two neighbouring solids. In rev-vdW-DF2's tests of this slab with Cl, CO and an adatom, a finer k-mesh than the energies' moved an energy of adsorption by up to 0.02 eV (1.4%), and more held layers by 0.11 eV (9.7%), where the percentages are of those energies' mean size.", "method": "Plane-wave PAW DFT in our DFT code. rev-vdW-DF2 made the structures and vibrations, from starts that learned potentials proposed, and r²SCAN+rVV10, optB88-vdW and RPBE are single points on those structures. optB88-vdW is close kin to rev-vdW-DF2, so their agreement shows little, and RPBE has no dispersion, so it binds large fragments too weakly. A star marks what is adsorbed. Each fragment is alone in its cell on a clean face, where a film that grows is crowded and rough. Energies are electronic, with no zero-point energy unless they say so. The slab is Pt48Si48, with its lowest 48 atoms held, in a cell of 1.58 nm² by 22.5 Å, with a dipole correction. Its k-mesh is 2×2 shifted for structures and 2×2 shifted for energies, which are extrapolated from a Gaussian smearing of 0.2 eV. Each energy had a search for lower electronic states. rev-vdW-DF2's also tested for a magnet, and the other methods have spin only where it found one. Wavenumbers are with the slab held still, so by the reduced mass the stretch of a bond to one of its atoms is too low, by up to about half where that atom is much the lighter. Reactants and products are each at their lowest found, and apart, from runs that aren't among those timed here. Free molecules and solids were relaxed in rev-vdW-DF2 too, in cells and meshes of their own, and each method has one cutoff for them and the slab. Atoms count as bonded within 1.22 times the sum of their covalent radii plus 0.1 Å, and hollows of different stacking aren't told apart.", "search": "The learned potential PET-MAD began 18 scans and 40 guesses with the bonds half made, and refined the lowest, which it also tried at 24 other places. Another learned potential climbed from 32 copies of the lowest tops. DFT tried 2 of the lowest paths, and a lower one may exist. Moves between sites and conformers are taken to be faster than the step. One calculator jumped between all these structures, which is the likely cause of any warning on its trajectory's energy.", "known_errors": ["Against 15 barriers of small molecules on Ru, Rh, Ir and NiAl, derived from measurements (three are those of functionals that match molecular beams, one of them RPBE), the mean absolute error was 0.41 eV (46% of the mean size) in rev-vdW-DF2, 0.50 (55%) in r²SCAN+rVV10, 0.35 (39%) in optB88-vdW and 0.16 (18%) in RPBE. On average rev-vdW-DF2 put the 7 from the gas 0.56 eV (77%) too low, the 5 splittings on the surface 0.29 eV (31%) too low and the 3 recombinations 0.28 eV (22%) too high. In rev-vdW-DF2, 29 differences between them of over 0.2 eV (0.87 on average) were 58% off, and 86% had the right sign. So rev-vdW-DF2 missed our pass mark (0.2 eV and 25%, with differences under 50% off and 85% right in sign). RPBE met it. Trends between faces are barely tested. No measured case had a halogen, a precursor or a large ligand, or was on Mo or a silicide.", "A random 162 steps were searched again on PET-MAD alone, about three times as hard and from another seed. In rev-vdW-DF2 its top was over 0.1 eV lower (about 14% of a typical barrier) in 24, and that much higher in 11. Only 10 of the lower ones were converged saddles that lead to the products, and those were at most 0.5 eV lower.", "As a test of the program alone, VASP made r²SCAN+rVV10 single points on the same structures for 1099 steps of smaller fragments without spin. Its barriers differed from our DFT code's by a mean 0.004 eV (0.6% of their mean size), and by at most 0.03."], "outcome": "The top is a saddle that was converged on DFT's forces, with a negative curvature along its mode. DFT relaxations from its two sides gave the structures before and after it. Those could stop at 0.05 eV/Å, so either may be a shelf and no true minimum.", "top_above_the_reactants_eV": {"rev-vdW-DF2": 1.41, "r²SCAN+rVV10": 1.48, "optB88-vdW": 1.51, "RPBE": 1.54, "range": "0.13 eV, 9% of their mean size (0.10 eV without RPBE)"}, "top_above_the_free_molecule_eV": {"rev-vdW-DF2": -0.6, "r²SCAN+rVV10": -0.87, "optB88-vdW": -0.51, "RPBE": 0.03, "range": "0.90 eV, 179% of their mean size (0.36 eV without RPBE)", "signs": "too near zero to tell"}, "reaction_energy_eV": {"rev-vdW-DF2": 0.49, "r²SCAN+rVV10": 0.43, "optB88-vdW": 0.55, "RPBE": 0.58, "range": "0.15 eV, 29% of their mean size (0.12 eV without RPBE)", "signs": "agree"}, "rates": {"about": "By transition-state theory, at kT/h over the highest in free energy of the top and the two sides, with no tunnelling, diffusion or count of equivalent paths. Where two fragments meet, a constant is per site, and is to be multiplied by both coverages. The adsorbate's atoms vibrate harmonically on a rigid slab, with imaginary modes and those under 50 cm⁻¹ raised to that, which understates the entropy of what is loosely bound.", "°C": [200, 300, 400], "forward": {"rev-vdW-DF2_zero_point_change_to_the_top_eV": -0.16, "rev-vdW-DF2_prefactor_over_the_top_at_300_°C_per_s": "5.2e+12", "log10_rate_constant_per_s": {"rev-vdW-DF2": [-0.7, 1.7, 3.4], "r²SCAN+rVV10": [-1.5, 1.1, 2.8], "optB88-vdW": [-1.7, 0.8, 2.7], "RPBE": [-2.1, 0.5, 2.4], "range": [1.4, 1.2, 1.0], "range_without_RPBE": [1.0, 0.9, 0.7]}}, "backward": {"rev-vdW-DF2_zero_point_change_to_the_top_eV": -0.04, "rev-vdW-DF2_prefactor_over_the_top_at_300_°C_per_s": "9.1e+12", "log10_rate_constant_per_s": {"rev-vdW-DF2": [3.6, 5.3, 6.5], "r²SCAN+rVV10": [2.1, 4.1, 5.4], "optB88-vdW": [3.2, 4.9, 6.2], "RPBE": [3.1, 4.9, 6.1], "range": [1.5, 1.2, 1.1], "range_without_RPBE": [1.5, 1.2, 1.1]}}, "from_the_gas": {"about": "Of an ideal gas that is trapped at every collision, and then either leaves or takes this step, on 15 sites a nm².", "collisions_per_site_and_s_at_10_Pa": [15000.0, 13000.0, 12000.0], "log10_chance_per_collision": {"rev-vdW-DF2": [0.0, 0.0, -0.1], "r²SCAN+rVV10": [0.0, 0.0, 0.0], "optB88-vdW": [0.0, -0.1, -0.4], "RPBE": [-4.4, -4.3, -4.3], "range": [4.4, 4.3, 4.3], "range_without_RPBE": [0.0, 0.1, 0.4]}}}, "in_rev-vdW-DF2": {"apart": {"HCHO*": "C to 1 Si; O to 1 Si", "HCO*": "C to 1 Pt and 1 Si; O to 1 Si", "H*": "H to 1 Si"}, "along_the_path": {"before": {"eV_against_the_top_on_the_structures_mesh": -0.9, "parting_C1–H3_Å": 1.1, "bonded": "C to 1 Pt; O to 1 Si"}, "top": {"eV_against_the_top_on_the_structures_mesh": 0.0, "parting_C1–H3_Å": 1.68, "bonded": "C to 1 Pt; H to 1 Si; O to 1 Si"}, "after": {"eV_against_the_top_on_the_structures_mesh": -0.44, "parting_C1–H3_Å": 3.15, "bonded": "C to 1 Pt; H to 1 Si; O to 1 Si"}}, "at_the_top": {"bonds_to_the_slab_Å": {"C1–Pt(s)": [2.13], "H3–Si(s)": [1.6], "O4–Si(s)": [1.76]}, "own_bonds_Å": {"C1–H2": 1.1, "C1–O4": 1.33}, "bader_charge_e": -1.14, "bader_charges_e": {"C1": 0.48, "H2": 0.09, "H3": -0.44, "O4": -1.28}, "work_function_eV": {"clean": 5.07, "with_it": 4.9}, "d_band_centre_of_the_bonded_atoms_when_clean_eV": -3.52, "largest_move_of_a_slab_atom_Å": 0.16, "wavenumbers_cm-1": "819i 178 259 365 451 576 779 857 1139 1200 1664 2974", "structure_Å": "C1 0.00 0.00 1.14; H2 -0.74 -0.08 1.95; H3 0.53 -1.57 1.42; O4 1.02 0.81 1.42; Pt(s) -0.27 -0.09 -0.97; Si(s) 0.64 -2.18 -0.05; Si(s) 1.79 1.10 -0.14"}}, "notes": ["No barrier was sought between the gas and its adsorbed state."], "run_times": ["a search for a fragment's poses with the learned potential PET-MAD (100 atoms): 307 s on 16 vCPUs (Intel Xeon).", "a search for a step's saddles with the learned potential PET-MAD (100 atoms): 973 s on 16 vCPUs (AMD EPYC).", "rev-vdW-DF2 search for a saddle and its ends in our DFT code, with the learned potential PET-MAD choosing the steps (100 atoms): 709 s on 16 vCPUs (AMD EPYC).", "rev-vdW-DF2 relaxation of a slab in our DFT code (96 atoms): 43 s on 16 vCPUs (AMD EPYC).", "rev-vdW-DF2 single point on a slab in our DFT code, with a search for lower electronic states, 3 runs (96 to 100 atoms): 43 to 395 s each on 16 vCPUs (AMD EPYC).", "r²SCAN+rVV10 single point on a slab in our DFT code, with a search for lower electronic states, 2 runs (96 to 100 atoms): 170 to 204 s each on 16 vCPUs (AMD EPYC).", "optB88-vdW single point on a slab in our DFT code, with a search for lower electronic states, 2 runs (96 to 100 atoms): 44 to 54 s each on 16 vCPUs (AMD EPYC).", "RPBE single point on a slab in our DFT code, with a search for lower electronic states, 2 runs (96 to 100 atoms): 25 to 36 s each on 16 vCPUs (AMD EPYC).", "searches for saddles and their ends with a learned potential, and not DFT (100 atoms): 7 s on one shared H100.", "rev-vdW-DF2 force constants of an adsorbate by finite differences in our DFT code (100 atoms): 1,701 s on 16 vCPUs (Intel Xeon)."]}